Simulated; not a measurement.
{"series": "Mo(N(CH3)2)2* → Mo(CH3NCH2)(N(CH3)2)* + H*, on the clean faces of conductors", "what_changes": "the face", "about": "These values are gathered from the members' own records, and the series may have further members that aren't given here. A pair of members is compared in the methods that have both. The methods disagree on it if two put it in opposite orders, each by more than any stated margin, and it's otherwise too close to tell if one is within that margin. Signs are counted likewise. A percentage is null where the mean size is within the margin. Agreement between methods doesn't show that they're right.", "quantities": [{"quantity": "the reaction's energy, in eV", "methods_and_checks": ["Plane-wave PAW DFT. rev-vdW-DF2 made the structures and vibrations, from starts that learned potentials proposed, and r²SCAN+rVV10, optB88-vdW and RPBE are single points on those structures. optB88-vdW is close kin to rev-vdW-DF2, so their agreement shows little, and RPBE has no dispersion, so it binds large fragments too weakly. A star marks what is adsorbed. Each fragment is alone in its cell on a clean face, where a film that grows is crowded and rough. Energies are electronic, with no zero-point energy unless they say so. Against 9 binding energies of H, O and small molecules on Ru, Rh and Ir, derived from measurements, the mean absolute error was 0.33 eV (29% of the mean size) in rev-vdW-DF2, 0.49 (43%) in r²SCAN+rVV10, 0.33 (29%) in optB88-vdW and 0.29 (25%) in RPBE. In rev-vdW-DF2, all of them were too strong. RPBE's error is mostly that of NH₃ and two alkanes, which it binds too weakly or not at all. In rev-vdW-DF2, 7 differences between them of over 0.2 eV (0.61 on average) were 25% off, and 100% had the right sign. So rev-vdW-DF2 missed our pass mark (0.2 eV and 25%, with differences under 50% off and 85% right in sign). Trends between faces are barely tested. No measured case had a halogen, a precursor or a large ligand, or was on Mo or a compound. In all 26 whole reactions that were checked against tabulated enthalpies (of metal halides, carbonyls and RuO₄), all four methods put the way from the gaseous precursor to the film too far uphill, by a mean 1.6 to 1.9 eV a molecule (47% to 57% of the mean size). Their spread doesn't show this error, and how it's shared among the steps is unknown."], "members": [{"member": "Mo(110)", "rev-vdW-DF2": -0.77, "r²SCAN+rVV10": -0.88, "optB88-vdW": -0.64, "RPBE": -0.55}, {"member": "Mo(111)", "rev-vdW-DF2": -0.17, "r²SCAN+rVV10": -0.28, "optB88-vdW": -0.06, "RPBE": 0.01}, {"member": "Mo(321)", "rev-vdW-DF2": -0.9, "r²SCAN+rVV10": -1.0, "optB88-vdW": -0.87, "RPBE": -0.9}, {"member": "Mo₃Si(110)", "rev-vdW-DF2": 0.15, "r²SCAN+rVV10": 0.16, "optB88-vdW": 0.22, "RPBE": 0.27}, {"member": "Mo₅Si₃(110)", "rev-vdW-DF2": -0.5, "r²SCAN+rVV10": -0.48, "optB88-vdW": -0.49, "RPBE": -0.46}, {"member": "hexagonal MoSi₂(10-11)", "rev-vdW-DF2": -0.02, "r²SCAN+rVV10": -0.13, "optB88-vdW": 0.02, "RPBE": -0.12}, {"member": "tetragonal MoSi₂(110)", "rev-vdW-DF2": 0.01, "r²SCAN+rVV10": 0.03, "optB88-vdW": 0.08, "RPBE": 0.15}, {"member": "tetragonal MoSi₂(112)", "rev-vdW-DF2": 0.1, "r²SCAN+rVV10": 0.1, "optB88-vdW": 0.11, "RPBE": 0.17}, {"member": "β-Mo₂N(001)", "rev-vdW-DF2": -0.33, "r²SCAN+rVV10": -0.27, "optB88-vdW": -0.18, "RPBE": -0.21}], "agreement": {"margin": 0.05, "all methods but RPBE": {"on_each_member's_sign": {"agree": 7, "disagree": 0, "too_close_to_tell": 2}, "on_each_pair's_order": {"agree": 32, "disagree": 0, "too_close_to_tell": 4}}, "all methods": {"on_each_member's_sign": {"agree": 6, "disagree": 0, "too_close_to_tell": 3}, "on_each_pair's_order": {"agree": 31, "disagree": 1, "too_close_to_tell": 4}}, "r²SCAN+rVV10 against rev-vdW-DF2": {"on_each_member's_sign": {"agree": 7, "disagree": 0, "too_close_to_tell": 2}, "on_each_pair's_order": {"agree": 33, "disagree": 0, "too_close_to_tell": 3}, "mean_difference": -0.0356, "mean_absolute_difference_as_percent_of_the_mean_size": 18.3, "mean_absolute_difference_in_changes_between_members_as_percent_of_their_mean_size": 17.7}, "optB88-vdW against rev-vdW-DF2": {"on_each_member's_sign": {"agree": 7, "disagree": 0, "too_close_to_tell": 2}, "on_each_pair's_order": {"agree": 33, "disagree": 0, "too_close_to_tell": 3}, "mean_difference": 0.0689, "mean_absolute_difference_as_percent_of_the_mean_size": 21.0, "mean_absolute_difference_in_changes_between_members_as_percent_of_their_mean_size": 13.6}, "RPBE against rev-vdW-DF2": {"on_each_member's_sign": {"agree": 6, "disagree": 0, "too_close_to_tell": 3}, "on_each_pair's_order": {"agree": 32, "disagree": 1, "too_close_to_tell": 3}, "mean_difference": 0.0878, "mean_absolute_difference_as_percent_of_the_mean_size": 33.6, "mean_absolute_difference_in_changes_between_members_as_percent_of_their_mean_size": 25.4}}}, {"quantity": "the barrier, as the rise from the reactants to the highest of them, the top and the products, in eV", "methods_and_checks": ["Plane-wave PAW DFT. rev-vdW-DF2 made the structures and vibrations, from starts that learned potentials proposed, and r²SCAN+rVV10, optB88-vdW and RPBE are single points on those structures. optB88-vdW is close kin to rev-vdW-DF2, so their agreement shows little, and RPBE has no dispersion, so it binds large fragments too weakly. A star marks what is adsorbed. Each fragment is alone in its cell on a clean face, where a film that grows is crowded and rough. Energies are electronic, with no zero-point energy unless they say so. Against 15 barriers of small molecules on Ru, Rh, Ir and NiAl, derived from measurements (three are those of functionals that match molecular beams, one of them RPBE), the mean absolute error was 0.41 eV (46% of the mean size) in rev-vdW-DF2, 0.50 (55%) in r²SCAN+rVV10, 0.35 (39%) in optB88-vdW and 0.16 (18%) in RPBE. On average rev-vdW-DF2 put the 7 from the gas 0.56 eV (77%) too low, the 5 splittings on the surface 0.29 eV (31%) too low and the 3 recombinations 0.28 eV (22%) too high. In rev-vdW-DF2, 29 differences between them of over 0.2 eV (0.87 on average) were 58% off, and 86% had the right sign. So rev-vdW-DF2 missed our pass mark (0.2 eV and 25%, with differences under 50% off and 85% right in sign). RPBE met it. Trends between faces are barely tested. No measured case had a halogen, a precursor or a large ligand, or was on Mo or a silicide. In all 26 whole reactions that were checked against tabulated enthalpies (of metal halides, carbonyls and RuO₄), all four methods put the way from the gaseous precursor to the film too far uphill, by a mean 1.6 to 1.9 eV a molecule (47% to 57% of the mean size). Their spread doesn't show this error, and how it's shared among the steps is unknown."], "members": [{"member": "Mo(110)", "rev-vdW-DF2": 0.82, "r²SCAN+rVV10": 0.84, "optB88-vdW": 0.95, "RPBE": 1.03}, {"member": "Mo(111)", "rev-vdW-DF2": 0.47, "r²SCAN+rVV10": 0.49, "optB88-vdW": 0.55, "RPBE": 0.57}, {"member": "Mo(321)", "rev-vdW-DF2": 0.52, "r²SCAN+rVV10": 0.59, "optB88-vdW": 0.57, "RPBE": 0.6}, {"member": "Mo₃Si(110)", "rev-vdW-DF2": 0.99, "r²SCAN+rVV10": 1.01, "optB88-vdW": 1.05, "RPBE": 0.79}, {"member": "Mo₅Si₃(110)", "rev-vdW-DF2": 0.58, "r²SCAN+rVV10": 0.65, "optB88-vdW": 0.64, "RPBE": 0.64}, {"member": "hexagonal MoSi₂(10-11)", "rev-vdW-DF2": 0.88, "r²SCAN+rVV10": 0.85, "optB88-vdW": 0.99, "RPBE": 0.77}, {"member": "tetragonal MoSi₂(110)", "rev-vdW-DF2": 0.63, "r²SCAN+rVV10": 0.65, "optB88-vdW": 0.69, "RPBE": 0.73}, {"member": "tetragonal MoSi₂(112)", "rev-vdW-DF2": 0.64, "r²SCAN+rVV10": 0.71, "optB88-vdW": 0.72, "RPBE": 0.79}, {"member": "β-Mo₂N(001)", "rev-vdW-DF2": 0.62, "r²SCAN+rVV10": 0.7, "optB88-vdW": 0.73, "RPBE": 0.67}], "agreement": {"margin": 0.05, "all methods but RPBE": {"on_each_member's_sign": {"agree": 9, "disagree": 0}, "on_each_pair's_order": {"agree": 29, "disagree": 0, "too_close_to_tell": 7}}, "all methods": {"on_each_member's_sign": {"agree": 9, "disagree": 0}, "on_each_pair's_order": {"agree": 23, "disagree": 2, "too_close_to_tell": 11}}, "r²SCAN+rVV10 against rev-vdW-DF2": {"on_each_member's_sign": {"agree": 9, "disagree": 0}, "on_each_pair's_order": {"agree": 29, "disagree": 0, "too_close_to_tell": 7}, "mean_difference": 0.0378, "mean_absolute_difference_as_percent_of_the_mean_size": 6.5, "mean_absolute_difference_in_changes_between_members_as_percent_of_their_mean_size": 20.2}, "optB88-vdW against rev-vdW-DF2": {"on_each_member's_sign": {"agree": 9, "disagree": 0}, "on_each_pair's_order": {"agree": 29, "disagree": 0, "too_close_to_tell": 7}, "mean_difference": 0.0822, "mean_absolute_difference_as_percent_of_the_mean_size": 12.0, "mean_absolute_difference_in_changes_between_members_as_percent_of_their_mean_size": 16.1}, "RPBE against rev-vdW-DF2": {"on_each_member's_sign": {"agree": 9, "disagree": 0}, "on_each_pair's_order": {"agree": 23, "disagree": 2, "too_close_to_tell": 11}, "mean_difference": 0.0489, "mean_absolute_difference_as_percent_of_the_mean_size": 17.2, "mean_absolute_difference_in_changes_between_members_as_percent_of_their_mean_size": 69.9}}}]}